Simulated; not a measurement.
{"formula": "C12H18N4O", "space_group": "P-1", "property": "band gap", "method": {"name": "HSE06, without phonons or spin–orbit coupling, but for the values that name the coupling", "program": "dft", "known_error": "In our tests on crystals of molecules or rare-gas atoms, HSE06's gap was 2 to 4.6 eV narrower than our G₀W₀'s and 3.8 narrower than one measured band gap, though 0.3 above one edge of absorption."}, "notes": ["HSE06's band edges were sought on its k-mesh, at points where the ground state's bands lie at or near their edges, and where its own levels pointed to a narrower gap. So a place that symmetry doesn't fix is usually taken from those bands, and is only rough.", "Coordinates of k are in the reciprocal axes of the conventional cell."], "values": {"band_gap_eV": 5.78, "gap_type": "indirect", "valence_top_at": "near k = (0.33, 0.25, −0.5)", "conduction_bottom_at": "zone-boundary point k = (0, 0.5, 0)", "least_direct_gap_eV": 5.83, "least_direct_gap_at": "near k = (−0.13, 0.43, 0.03)", "band_gap_with_spin_orbit_eV": 5.78}, "structure": {"cell": {"a": 7.309, "b": 8.593, "c": 10.692, "alpha": 99.48, "beta": 104.81, "gamma": 112.24}, "sites": [["C", "2i", 0.0182, 0.1681, 0.3622], ["C", "2i", 0.0915, 0.3151, 0.4923], ["C", "2i", 0.1706, 0.6417, 0.8764], ["C", "2i", 0.1809, 0.9055, 0.8845], ["C", "2i", 0.1939, 0.4875, 0.9104], ["C", "2i", 0.2131, 0.0907, 0.9184], ["C", "2i", 0.2434, 0.8111, 0.9641], ["C", "2i", 0.3386, 0.954, 0.332], ["C", "2i", 0.3531, 0.2123, 0.311], ["C", "2i", 0.3723, 0.7938, 0.332], ["C", "2i", 0.3998, 0.3839, 0.2824], ["C", "2i", 0.4554, 0.1067, 0.3022], ["H", "2i", 0.0416, 0.657, 0.5041], ["H", "2i", 0.0437, 0.1814, 0.6195], ["H", "2i", 0.0663, 0.1002, 0.9133], ["H", "2i", 0.0982, 0.9514, 0.6291], ["H", "2i", 0.0704, 0.4144, 0.9472], ["H", "2i", 0.1837, 0.398, 0.8211], ["H", "2i", 0.2161, 0.4359, 0.4923], ["H", "2i", 0.2736, 0.158, 0.8488], ["H", "2i", 0.2619, 0.7048, 0.3691], ["H", "2i", 0.2751, 0.3727, 0.1941], ["H", "2i", 0.3267, 0.1609, 0.0206], ["H", "2i", 0.3325, 0.861, 0.0709], ["H", "2i", 0.3452, 0.5295, 0.9901], ["H", "2i", 0.345, 0.7212, 0.2295], ["H", "2i", 0.4148, 0.485, 0.3663], ["H", "2i", 0.405, 0.8621, 0.7246], ["H", "2i", 0.4516, 0.569, 0.7361], ["H", "2i", 0.4667, 0.1741, 0.6065], ["O", "2i", 0.169, 0.2627, 0.6038], ["N", "2i", 0.069, 0.6304, 0.75], ["N", "2i", 0.0768, 0.7923, 0.757], ["N", "2i", 0.175, 0.9653, 0.3586], ["N", "2i", 0.1858, 0.123, 0.3462]], "relaxed_in": "r²SCAN+rVV10", "starting_structure": "a measured one from the Crystallography Open Database"}, "ground_state": {"method": "r²SCAN+rVV10", "program": "dft", "energy_above_hull_meV_per_atom": 176, "band_gap_eV": 4.82, "magnetic_order": "none"}, "notes_on_the_results": {"notes": ["Spin–orbit coupling doesn't change the gap in r²SCAN on this structure, and so is taken not to change HSE06's."]}, "run_times": {"this_property": ["HSE06 single point with band energies (70 atoms, 12 k-points, bands at 7 k-points): 62 s on 16 vCPUs (Intel Xeon).", "r²SCAN single point, 2 runs (70 atoms): 10 s (18 k-points) and 32 s (75 k-points) on 16 vCPUs (Intel Xeon).", "r²SCAN single point with band energies, 2 runs (70 atoms, 18 k-points): 20 s (bands at 95 k-points) and 35 s (bands at 45 k-points) on 16 vCPUs.", "r²SCAN+SOC single point with band energies (70 atoms, 18 k-points, with a search for the band edges over many further k-points): 65 s on 16 vCPUs (Intel Xeon).", "Together these used 60 vCPU-minutes.", "Of these, the runs added for a study of the band edges with spin–orbit coupling (methods run: r²SCAN, r²SCAN+SOC) used 43 vCPU-minutes.", "A calculation may also rest on runs that weren't added for it."]}}